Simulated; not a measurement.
{"formula": "MnO(OH)", "space_group": "Pnma", "property": "band gap", "method": {"name": "HSE06, without phonons or spin–orbit coupling", "program": "dft", "known_error": "In our tests on 44 magnetic insulators of 3d metals, HSE06 missed the measured gap, mostly an edge of absorption, by 0.7 eV on average, and was usually too wide."}, "notes": ["Whether the gap is direct is judged in the zone of the magnetic cell, which is twice as large as the crystal's primitive cell and folds its bands.", "Excitations within a partly filled d shell can absorb light far below this gap.", "The remaining notes are on the crystal's structure and ground state.", "r²SCAN+U can choose the wrong magnetic order, or give one to a crystal that really has none."], "caution": "The crystal's structure or ground state is in some doubt; see the notes after the results.", "structure": {"cell": {"a": 10.763, "b": 2.882, "c": 4.565}, "sites": [["Mn", "4c", 0.1408, 0.25, 0.0531], ["O", "4c", 0.3132, 0.25, 0.8022], ["O", "4c", 0.4284, 0.25, 0.3075], ["H", "4c", 0.3934, 0.25, 0.1034]], "relaxed_in": "r²SCAN+U (U = 1.7 eV on Mn)", "starting_structure": "a measured one from the Crystallography Open Database"}, "values": {"band_gap_eV": 3.16, "gap_type": "indirect", "least_direct_gap_eV": 3.25, "sizes_of_the_largest_moments_within_atomic_spheres_μB": {"Mn": 3.31}}, "ground_state": {"method": "r²SCAN+U", "program": "dft", "energy_above_hull_meV_per_atom": 0, "band_gap_eV": 1.72, "magnetic_order": "antiferromagnetic"}, "notes_on_the_results": {"notes": ["The remaining notes are on the crystal's structure and ground state.", "In its magnetic order, a distortion strains the crystal by up to 0.4%, which is averaged out in the structure that is given."]}, "run_times": {"this_property": ["HSE06 single point with band energies (32 atoms, 24 k-points, bands at 6 k-points, spin-polarised): 2.2 min on 16 vCPUs (Intel Xeon)."]}}